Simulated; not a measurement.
{"formula": "CaSb2O6", "space_group": "P-31m", "property": "vacancy", "of": {"defect": "Sb vacancy", "charge": 0}, "method": {"name": "r²SCAN supercell, relaxed in a fixed cell", "program": "dft", "known_error": "In 25 pure metals the vacancy's energy was 0.3 eV from the measured one on average and up to 1.1 eV off, and five vacancies other than O's in compounds with a gap were 0.2 to 1.1 eV too low; no alloy or metallic compound was checked, and of magnetic compounds only two oxides, whose O vacancies were 0.3 and 0.9 eV too high."}, "notes": ["It is in a supercell of 72 atoms that repeats every 10.1 Å.", "In the compound the chemical potential of Sb is at most its element's, and wherever it is lower, the vacancy costs less by as much.", "Only the neutral defect was calculated, though in a crystal with a gap a charged one may cost less.", "The values leave out spin–orbit coupling.", "The remaining notes are on the crystal's structure and ground state.", "The gap in r²SCAN is typically 20 to 30% too narrow, by our tests."], "structure": {"cell": {"a": 5.257, "c": 5.032}, "sites": [["Ca", "1a", 0, 0, 0], ["Sb", "2d", "1/3", "2/3", 0.5], ["O", "6k", 0.3682, 0, 0.2832]], "relaxed_in": "r²SCAN", "starting_structure": "a measured one from the Crystallography Open Database"}, "values": {"formation_energy_with_its_atom_put_in_its_element_eV": 11.57, "the_same_with_no_atom_moved_eV": 13.74, "element_as": "rhombohedral Sb (space group R-3m)", "change_of_net_moment_muB": 1.0}, "ground_state": {"method": "r²SCAN", "program": "dft", "energy_above_hull_meV_per_atom": 0, "magnetic_order": "none"}, "notes_on_the_results": {"notes": ["Relaxing moves the nearest atoms: 6 O by between 0.81 Å inwards and 0.19 Å outwards. That counts only the distance from the site, and the whole move is up to 1.84 Å. The distances that shorten by 0.4 Å or more, to under 3.6 Å, are 2 O–O from 2.89 to 1.35 Å, 1 Ca–O from 4.82 to 3.37 Å, 1 O–Sb from 4.63 to 3.08 Å, 2 O–Sb from 3.76 to 3.34 Å, 1 O–O from 2.89 to 2.25 Å, 1 O–O from 3.97 to 2.86 Å and 2 more, which may include new bonds.", "The crystal's gap in r²SCAN is 3.66 eV, and the vacancy leaves 10.0 electrons in it, about 0.7 eV above the valence band (from 0.5 to 0.9 eV in this cell), and 1.0 empty states in it, about 2.0 eV above the valence band. Further filled levels lie up to about 0.2 eV above the valence band.", "A learned potential (PET-OMat) gave DFT its first guess. It also pushed the atoms around this vacancy to look for other minima, and the lowest that it reached in that way led DFT to the form that counts. Such a search can miss a still lower one. Six further starting structures for DFT had a new bond or two between the vacancy's anions, or one anion moved into the empty site. Those gave no clearly lower form. Also relaxed: the same site from a starting structure with bonded anions, 0.68 eV higher (its largest move is O's 0.87 Å, its shortest new contact is O–O at 1.31 Å and its highest filled level lies about 0.7 eV above the valence band); the same site from a starting structure with bonded anions, 1.19 eV higher (its largest move is O's 1.53 Å, its shortest new contact is O–O at 1.31 Å and its highest filled level lies about 1.4 eV above the valence band); the same site from the undistorted crystal, 1.85 eV higher (its largest move is O's 0.14 Å and its highest filled level lies about 0.4 eV above the valence band); the same site from a starting structure with bonded anions, 1.95 eV higher; the same site from a starting structure with bonded anions, 2.41 eV higher."]}, "run_times": {"this_property": ["The learned potential PET-OMat, relaxations of a supercell with a vacancy (71 atoms, 1 defect position): 77 s on 16 vCPUs (Intel Xeon).", "r²SCAN relaxation in a fixed cell, 17 runs (2×2×2 k-mesh): from 20 s (71 atoms, 7 steps) to 2.1 min (71 atoms, spin-polarised, 13 steps) on 16 vCPUs (AMD EPYC), summing to 18 min.", "r²SCAN single point, 19 runs (71 atoms, spin-polarised): from 31 s (2×2×2 k-mesh) to 1.8 min (3×3×3 k-mesh) on 16 vCPUs (AMD EPYC), summing to 14 min.", "r²SCAN single point (9 atoms, 6×6×6 k-mesh): 9 s on 4 vCPUs (AMD EPYC).", "Together these used 8.7 vCPU-hours.", "Its runs, timed or not, include those on the perfect crystal, but not any shared ones behind its element's energy."]}}